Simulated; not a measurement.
{"material": "amorphous Ti₃₇Hf₃₂Al₃₁ oxide", "family": "amorphous high-κ oxides", "design": {"base": "Hf", "second": "Ti", "second_percent": 37, "third": "Al", "third_percent": 31, "fourth": null, "fourth_percent": 0, "nitrogen": 0}, "nominal_atomic_percent": {"Al": 10.9, "Hf": 11.25, "O": 64.85, "Ti": 13.01}, "method": "One cell of this glass, which learned potentials quenched from the melt and DFT then relaxed. One cell's values scatter about the glass's. Springs kept the hot anions from pairing. So fast a quench leaves more disorder than a real glass has, and the composition may really crystallise or unmix. VASP then calculated the cells in r²SCAN+rVV10 at one k-point, without spin. A cell counts as relaxed if no force is over 0.15 eV/Å. A learned potential proposes how the ions follow a strain or a field, and directions in which it slides are pinned. That can leave one cell's modulus a fifth too high. The moduli are Voigt's averages, an upper bound. Neighbours are counted within 1.32 times the cation's usual distance to its three nearest anions, and their means are over the cations. The mean bond length averages each kind of bond's median. The formation energy is from the elements' crystals and molecules, whose runs had their own cutoff and k-meshes, with no correction. The electrons' responses are plain r²SCAN's. The spectrum is of independent electrons on a finer mesh, with the empty bands raised by HSE06's shift. Tauc's line is fitted where α is 30,000 to 200,000 per cm, and no gap is given where it ends well below the cells' lowest transitions. The index is at 633 nm, from ε∞ in a finite field, with that spectrum's dispersion.", "check_against_measurements": {"summary": "Against measurements on dense films and bulk glasses of oxides and oxynitrides, this method's mean error, and its root-mean-square error in a change, were: density 1% low and 5% (45 cases); Young's modulus 18% low and 21% (29 cases); index 1% high and 3% (34 cases); dielectric constant κ 3% low and 37% (76 cases); Tauc gap 13% low and 23% (31 cases, and 1 with no value). Over amorphous materials of all sorts, they were 1% high and 2% for 50 bond lengths, and 1% high and 13% for 53 coordination numbers. No formation energy or thermal conductivity was compared.", "properties": {"density": {"bar": "met", "least_change_taken_as_resolved": "12%"}, "Young's modulus": {"bar": "missed, with an error in a change of 21% (23% among films), against a bar of 11% and 64% for predicting no change", "least_change_taken_as_resolved": "26%"}, "refractive index": {"bar": "missed, with an error in a change of 4.1% among films, against a bar of 3.5% and 19% for predicting no change", "least_change_taken_as_resolved": "7%"}, "dielectric constant κ": {"bar": "missed, with an error in a change of 37% (45% among films), against a bar of 15% and 90% for predicting no change", "least_change_taken_as_resolved": "57%"}, "Tauc gap": {"bar": "missed, with an error in a change of 23%, against a bar of 9% and 39% for predicting no change", "least_change_taken_as_resolved": "26%"}, "mean bond length": {"bar": "missed, with an error in a change of 2.7% among films, against a bar of 2% and 22% for predicting no change", "least_change_taken_as_resolved": "4%"}, "mean coordination number": {"bar": "missed, with an error in a change of 13% (15% among films), against a bar of 10% and 69% for predicting no change", "least_change_taken_as_resolved": "17%"}}}, "atoms_in_the_cell": {"Al": 10, "Hf": 11, "O": 63, "Ti": 13}, "density_g_per_cm3": 5.731, "youngs_modulus_gpa": 109.979, "mean_coordination": 5.529, "mean_bond_length_angstrom": 1.966, "formation_energy_ev_per_atom": -3.39, "static_dielectric_constant": 19.385, "refractive_index": 2.109, "tauc_gap_ev": 4.277, "bulk_modulus_gpa": 116.588, "shear_modulus_gpa": 40.952, "electronic_dielectric_constant": 4.265, "hse06_gap_between_levels_at_gamma_ev": 3.699, "failures": [], "structure_from_the_learned_potential": {"cubic_cell_side_angstrom": 10.374, "positions_angstrom": {"Al": [[9.743, 1.432, 2.163], [0.454, 5.895, 1.425], [6.55, 7.027, 5.045], [8.198, 0.104, 9.908], [0.149, 3.496, 0.228], [3.842, 0.982, 7.803], [0.786, 0.761, 9.13], [8.885, 5.128, 9.08], [1.851, 3.178, 2.729], [5.164, 2.955, 3.147]], "Hf": [[7.455, 4.175, 5.342], [8.409, 4.601, 2.333], [5.962, 9.017, 7.722], [2.323, 8.784, 8.826], [4.848, 9.346, 4.219], [8.53, 2.425, 7.842], [4.933, 9.552, 0.501], [1.85, 8.803, 1.577], [6.004, 3.014, 10.129], [3.112, 1.82, 0.553], [5.423, 5.866, 2.392]], "O": [[1.142, 9.762, 10.232], [4.431, 1.513, 4.129], [8.243, 0.945, 6.292], [1.111, 1.658, 2.152], [8.027, 8.375, 2.147], [4.024, 2.413, 9.009], [7.908, 8.783, 7.452], [2.099, 0.367, 8.025], [8.97, 4.161, 6.669], [7.319, 4.186, 8.856], [1.282, 0.611, 4.645], [3.516, 2.918, 2.109], [2.598, 4.582, 9.583], [1.796, 3.203, 4.464], [1.179, 4.298, 1.584], [9.762, 6.11, 2.803], [4.761, 4.556, 3.708], [0.554, 8.385, 7.881], [3.36, 8.171, 0.141], [8.517, 0.457, 1.271], [3.096, 8.789, 3.284], [6.674, 9.479, 9.783], [7.766, 6.632, 9.158], [6.715, 2.863, 6.729], [10.254, 9.112, 5.446], [9.963, 6.189, 8.122], [0.09, 6.037, 5.418], [8.166, 7.664, 4.765], [6.752, 10.171, 4.51], [9.249, 3.8, 4.183], [0.647, 8.464, 3.2], [6.687, 5.811, 6.375], [7.331, 1.68, 9.372], [6.295, 3.533, 1.712], [3.239, 2.29, 6.67], [5.186, 5.006, 9.899], [1.298, 2.197, 9.994], [1.247, 7.162, 0.685], [2.551, 6.817, 8.357], [9.778, 3.53, 9.0], [8.962, 8.703, 10.052], [9.572, 5.19, 0.395], [0.043, 2.156, 6.354], [3.627, 5.89, 1.466], [5.779, 9.926, 2.34], [5.421, 0.54, 6.922], [7.179, 5.449, 3.791], [4.471, 4.805, 7.433], [7.27, 5.908, 1.309], [5.666, 7.67, 0.92], [5.461, 7.419, 3.662], [9.484, 0.716, 8.77], [9.25, 2.943, 1.436], [5.536, 8.293, 5.903], [6.694, 2.602, 4.187], [9.12, 0.693, 3.653], [2.074, 7.648, 5.82], [4.225, 9.816, 8.781], [1.565, 4.603, 6.909], [5.26, 7.253, 8.485], [3.181, 0.02, 1.26], [3.343, 10.06, 5.501], [5.137, 1.341, 0.496]], "Ti": [[1.174, 6.542, 7.085], [2.838, 1.614, 5.05], [7.427, 7.582, 0.502], [9.173, 7.955, 8.416], [6.553, 1.324, 5.618], [9.885, 0.507, 5.331], [1.822, 9.068, 4.757], [3.06, 3.915, 7.914], [6.003, 5.642, 8.196], [7.601, 9.951, 2.755], [9.804, 7.348, 4.312], [0.177, 3.884, 5.64], [3.594, 6.07, 10.088]]}}, "structure_relaxed_by_dft": {"cubic_cell_side_angstrom": 10.383, "positions_angstrom": {"Al": [[9.772, 1.427, 2.164], [0.451, 5.906, 1.428], [6.553, 7.012, 5.038], [8.209, 0.111, 9.918], [0.162, 3.501, 0.225], [3.848, 0.983, 7.824], [0.791, 0.753, 9.121], [8.886, 5.127, 9.09], [1.867, 3.196, 2.741], [5.161, 2.972, 3.151]], "Hf": [[7.466, 4.184, 5.346], [8.43, 4.6, 2.34], [5.981, 9.043, 7.709], [2.342, 8.78, 8.817], [4.863, 9.324, 4.2], [8.534, 2.425, 7.846], [4.945, 9.557, 0.49], [1.861, 8.797, 1.571], [5.984, 3.014, 10.131], [3.09, 1.788, 0.578], [5.435, 5.856, 2.375]], "O": [[1.175, 9.777, 10.232], [4.451, 1.547, 4.15], [8.237, 0.958, 6.286], [1.141, 1.662, 2.149], [8.025, 8.4, 2.161], [4.012, 2.408, 9.033], [7.928, 8.788, 7.454], [2.105, 0.36, 8.017], [8.976, 4.167, 6.683], [7.309, 4.197, 8.865], [1.279, 0.606, 4.683], [3.525, 2.919, 2.113], [2.57, 4.568, 9.598], [1.791, 3.193, 4.477], [1.174, 4.309, 1.601], [9.769, 6.125, 2.805], [4.758, 4.574, 3.713], [0.547, 8.395, 7.901], [3.374, 8.172, 0.126], [8.538, 0.46, 1.271], [3.097, 8.782, 3.285], [6.687, 9.503, 9.777], [7.772, 6.632, 9.171], [6.72, 2.866, 6.724], [10.246, 9.117, 5.433], [9.965, 6.19, 8.126], [0.103, 6.045, 5.428], [8.175, 7.639, 4.773], [6.763, 10.194, 4.509], [9.268, 3.818, 4.193], [0.655, 8.469, 3.19], [6.669, 5.805, 6.376], [7.336, 1.689, 9.387], [6.285, 3.557, 1.708], [3.236, 2.289, 6.689], [5.169, 5.027, 9.922], [1.293, 2.189, 9.993], [1.257, 7.155, 0.66], [2.549, 6.811, 8.364], [9.773, 3.528, 9.016], [8.968, 8.709, 10.064], [9.583, 5.191, 0.398], [0.036, 2.156, 6.379], [3.61, 5.917, 1.487], [5.786, 9.928, 2.336], [5.42, 0.552, 6.93], [7.179, 5.449, 3.783], [4.464, 4.79, 7.466], [7.298, 5.92, 1.31], [5.685, 7.676, 0.918], [5.472, 7.414, 3.653], [9.491, 0.71, 8.771], [9.275, 2.941, 1.444], [5.568, 8.307, 5.893], [6.708, 2.622, 4.175], [9.149, 0.698, 3.656], [2.063, 7.702, 5.861], [4.235, 9.82, 8.784], [1.56, 4.606, 6.925], [5.294, 7.28, 8.463], [3.203, 10.373, 1.286], [3.366, 10.073, 5.475], [5.127, 1.34, 0.499]], "Ti": [[1.164, 6.546, 7.085], [2.85, 1.606, 5.067], [7.446, 7.584, 0.504], [9.186, 7.958, 8.421], [6.533, 1.347, 5.602], [9.872, 0.502, 5.352], [1.822, 9.093, 4.752], [3.043, 3.902, 7.93], [5.999, 5.653, 8.207], [7.607, 9.98, 2.761], [9.819, 7.356, 4.312], [0.178, 3.877, 5.66], [3.553, 6.065, 10.118]]}}, "run_times": ["melt and quench on the learned potential PET-MAD-S 1.6 (with VASP's single points, to correct its pressure), 6 runs (97 to 102 atoms): 3,248 to 3,753 s each on 4 vCPUs (Intel Xeon).", "r²SCAN+rVV10 relaxation in VASP, 6 runs (97 to 102 atoms): 338 to 1,537 s each on 16 vCPUs (AMD EPYC, Intel Xeon).", "r²SCAN response to a field in VASP, 4 runs (97 to 102 atoms): 1,204 to 1,875 s each on 16 vCPUs (AMD EPYC, Intel Xeon).", "r²SCAN+rVV10 force constants in VASP, 4 runs (97 to 102 atoms): 550 to 913 s each on 16 vCPUs (AMD EPYC).", "r²SCAN+rVV10 elastic constants in VASP, 6 runs (97 to 102 atoms): 938 to 2,250 s each on 16 vCPUs (AMD EPYC, Intel Xeon).", "HSE06 levels in VASP, 4 runs (97 to 102 atoms): 154 to 289 s each on 16 vCPUs (AMD EPYC, Intel Xeon).", "r²SCAN optical spectrum in VASP, 4 runs (97 to 102 atoms): 454 to 847 s each on 16 vCPUs (AMD EPYC, Intel Xeon)."]}